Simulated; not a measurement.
{"formula": "Li2PtS2", "space_group": "Immm", "property": "orbital make-up of the electronic states", "method": {"name": "r²SCAN, with Löwdin's projections of the states", "program": "our DFT code", "known_error": "In our tests on 61 crystals, our DFT code and VASP agreed within 0.05 eV on a centre and 1 point on a share nine times in ten, but another choice of orbitals often changes a share by 10 to 60% of itself, and typically moves a centre by 0.1 eV, or by 0.3 for an early metal's d and 0.7 for a metal's p."}, "notes": ["Our DFT code projects the states on free atoms' orbitals, made orthogonal by Löwdin's method, and our own script averages over energy, so counts and shares are approximate.", "A shell's centre is the mean energy of the middle 80% of its filled states, over all its element's atoms, and its marks are the means around their 10% and 90% points. Its count includes its share of the bonds, so a formally empty shell has one too.", "Energies are from the valence-band top, and states are counted down to −12 eV, or −17 for S 3p. A shell may have gaps between its marks, so its centre is a mean and needn't be a level. Weight in a distant band can pull a mark far out, and the centre too.", "The shares of the highest filled and the lowest empty state are means over any states that are degenerate with them. Those within 0.3 eV can differ, since a flatter band nearby can outweigh that state.", "The rest of the states lies in shells that aren't named, such as most elements' outer s, or in no orbital, as between the atoms. Most metals' empty p shells aren't projected on, so their neighbours' counts and shares take in part of that weight.", "These states are calculated without spin–orbit coupling, which would split Pt 5d."], "structure": {"cell": {"a": 3.469, "b": 4.054, "c": 11.922}, "sites": [["Li", "4i", 0, 0, 0.3424], ["Pt", "2b", 0, 0.5, 0.5], ["S", "4i", 0, 0, 0.1324]], "relaxed_in": "r²SCAN", "starting_structure": "a calculated one from the Alexandria database"}, "values": {"filled_shells": {"Pt 5d": {"electrons_per_atom": 8.7, "centre_eV": -3.4, "lower_mark_eV": -6.0, "upper_mark_eV": -1.4}, "S 3p": {"electrons_per_atom": 4.9, "centre_eV": -3.72, "lower_mark_eV": -6.3, "upper_mark_eV": -1.2}}, "shares_within_0.3_eV_of_the_valence_band_top_percent": {"S 3p": 62, "Pt 5d": 36, "the rest": 2}, "shares_within_0.3_eV_of_the_conduction_band_bottom_percent": {"Pt 5d": 39, "S 3p": 37, "the rest": 23}, "shares_of_the_highest_filled_state_percent": {"S 3p": 64, "Pt 5d": 36, "the rest": 1}, "shares_of_the_lowest_empty_state_percent": {"Pt 5d": 43, "S 3p": 30, "the rest": 27}}, "ground_state": {"method": "r²SCAN", "program": "our DFT code", "energy_above_hull_meV_per_atom": 57, "magnetic_order": "none"}, "notes_on_the_results": {"notes": ["The remaining notes are on the crystal's structure and ground state.", "At its size, the gap in r²SCAN is typically 20 to 40% too narrow, by our tests, and can be under half the real one."]}, "run_times": {"this_property": ["Our DFT code, r²SCAN single point with density of states (5 atoms, 9×9×9 k-mesh, 17×17×17 k-mesh for the density of states): 11 s on 16 vCPUs (Intel Xeon)."]}}